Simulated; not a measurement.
{"formula": "Li2SeO4·H2O", "space_group": "P2_1", "property": "band gap under pressure", "method": {"name": "r²SCAN, from cells of slightly less and more volume with the shape and atoms relaxed, at 0 K", "program": "dft", "known_error": "In our tests of r²SCAN on nine mostly stiff crystals without moments, the gap's dE/d ln V was on average 1.0 eV from the measured one and its dE/dP 7 meV per GPa, though a soft crystal's error per GPa can be many times that."}, "notes": ["The remaining notes are on the crystal's structure and ground state.", "The gap in r²SCAN is typically 20 to 30% too narrow, by our tests."], "caution": "Some of these results are doubtful; see the notes after them.", "structure": {"cell": {"a": 5.568, "b": 4.955, "c": 8.501, "beta": 107.4}, "sites": [["Li", "2a", 0.058, 0, 0.3989], ["Li", "2a", 0.1823, 0.4905, 0.0023], ["H", "2a", 0.4462, 0.0901, 0.3113], ["H", "2a", 0.4775, 0.1834, 0.4863], ["Se", "2a", 0.2175, 0.9916, 0.7931], ["O", "2a", 0.0564, 0.8702, 0.6121], ["O", "2a", 0.1089, 0.8613, 0.9366], ["O", "2a", 0.1736, 0.3209, 0.7909], ["O", "2a", 0.4163, 1.0303, 0.4127], ["O", "2a", 0.4862, 0.4131, 0.1726]], "relaxed_in": "r²SCAN", "starting_structure": "a calculated one from the Materials Project"}, "values": {"gap_slope_with_pressure_meV_per_GPa": null, "gap_slope_with_log_volume_eV": null, "least_direct_gap_slope_with_log_volume_eV": -2.18, "hydrostatic_bulk_modulus_GPa": 22.0}, "ground_state": {"method": "r²SCAN", "program": "dft", "energy_above_hull_meV_per_atom": 6, "band_gap_eV": 5.06, "magnetic_order": "none"}, "notes_on_the_results": {"notes": ["With 2% less and more volume (steps of 0.02 in ln V), and the shape and atoms relaxed, the pressure changes by +0.42 and −0.46 GPa, which is a bulk modulus of 22.0 GPa. Each 1% of volume changes a by 0.37%, b by 0.36% and c by 0.29%, and the angles too.", "The r²SCAN gap changes by +18 meV when squeezed and by −30 meV when stretched. Those make no single slope, as the top of the valence bands moves to another k-point when stretched. The squeezed side alone gives a dE/d ln V of −0.88 eV and the stretched side −1.49, and neither counts as a result.", "The least direct gap changes by +43 meV when squeezed and by −44 meV when stretched, so its dE/d ln V is −2.18 eV and its dE/dP is 99.4 meV per GPa."]}, "run_times": {"this_property": ["r²SCAN relaxation in a fixed cell, 7 runs (20 atoms, 200 k-points): from 25 s (5 steps) to 41 s (7 steps) on 16 vCPUs (AMD EPYC), summing to 3.6 min.", "r²SCAN single point with band energies, 3 runs (20 atoms): from 9 s (36 k-points, bands at 46 k-points) to 11 s (48 k-points, bands at 70 k-points) on 16 vCPUs (AMD EPYC), summing to 30 s.", "Together these used 66 vCPU-minutes."]}}